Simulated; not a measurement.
{"formula": "Na4DySc3Te8", "space_group": "R-3m", "property": "refractive index and optical absorption", "method": {"name": "r²SCAN+rVV10 by independent particles, moved to HSE06's gap, without excitons, local fields, phonons or spin–orbit coupling", "program": "our DFT code", "known_error": "We have no test with 4f electrons held in the core, and in our tests on 54 other crystals with direct gaps over 1.2 eV, it missed the refractive index measured below the gap by 3% on average."}, "notes": ["If p, d or f levels of Te form a band edge, spin–orbit coupling mixes them, which can brighten a weak or forbidden transition, though not one that parity forbids, and can shrink the spread between polarisations. The 4f electrons of Dy are held in the core, so every transition from or to them is missing, and the real crystal can absorb light below these onsets.", "The onsets share the error of HSE06's gap. In our tests on six semiconductors with 4f electrons in the core, HSE06's gap was narrower than the measured one, mostly an edge of absorption, by 0.35 eV on average and by up to 0.6.", "The remaining notes are on the crystal's structure and ground state.", "Dy is calculated as trivalent, with its 4f electrons held in the core, so their moment and levels are left out. Its PAW file is pslibrary's, regenerated with an added f projector that was set by agreement with VASP.", "Without spin–orbit coupling, a narrow gap in r²SCAN+rVV10 of a compound of Sb, Te, Hg or Tl can be too wide as well as too narrow.", "With spin–orbit coupling a gap in r²SCAN+rVV10 is usually too narrow, so it needn't be nearer the real one than the gap without.", "The ground state's values with spin–orbit coupling are our DFT code's without it, plus the changes that VASP finds in r²SCAN, since our DFT code can't add it with our PAW files that hold 4f electrons in the core."], "caution": "Some of these results are doubtful; see the notes after them.", "structure": {"cell": {"a": 8.517, "c": 22.224}, "sites": [["Na", "3a", 0, 0, 0], ["Na", "9e", 0.5, 0, 0], ["Dy", "3b", 0, 0, 0.5], ["Sc", "9d", 0.5, 0, 0.5], ["Te", "6c", 0, 0, 0.2405], ["Te", "18h", 0.162, 0.838, 0.0908]], "relaxed_in": "r²SCAN+rVV10", "starting_structure": "a calculated one from the Alexandria database"}, "values": {"refractive_index_at_long_wavelengths": 2.76, "electronic_permittivity": 7.6, "refractive_index_at_589_nm": 3.49, "refractive_index_at_589_nm_by_polarisation": {"across c": 3.75, "along c": 2.9}, "birefringence_at_long_wavelengths": 0.262, "birefringence_at_589_nm": 0.85, "abbe_number": null, "onset_of_direct_absorption_at_1_per_μm_eV": 2.11, "onset_above_band_gap_eV": 0.63, "onset_of_direct_absorption_at_10_per_μm_eV": 2.26, "direct_absorption_at_589_nm_per_μm": 0.66, "efficiency_of_an_ideal_solar_cell_0.5_μm_thick_by_direct_absorption_percent": 15.1}, "ground_state": {"method": "r²SCAN+rVV10", "program": "our DFT code", "energy_above_hull_meV_per_atom": 6, "magnetic_order_without_4f_moments": "none"}, "notes_on_the_results": {"notes": ["Every transition is moved up by 0.44 eV, which makes the least direct gap 1.48 eV, as in HSE06. That is also its band gap. The calculated cell is nearly 4 copies of a smaller one, whose bands it folds together, so the least direct gap here may be an indirect gap of that smaller cell.", "The transition across r²SCAN+rVV10's least direct gap, at Γ in this cell's folded zone, is forbidden or nearly so: its Kane energy 2|p|²/m is under 0.01 eV. The first transition at that point whose mean Kane energy is 1 eV or more lies 0.64 eV higher.", "Direct absorption that is under 1 per μm, but can still matter in a thick piece, begins at the least direct gap of 1.48 eV.", "Some polarisation reaches 1 per μm at 2.11 eV, and at 2.49 eV all of them do, a spread of 0.38 eV. By axis, it is first reached at 2.11 eV across c and 2.49 eV along c.", "Up to 8 eV, the mean ε₂, smoothed by 0.1 eV, has peaks of 11 at 2.9 eV, 9.5 at 4.3 eV, 8.1 at 5.3 eV and 9.0 at 7.0 eV.", "Light of 589 nm lies above the direct gap, so the index there is the real part of a complex one, which we haven't tested and which can change fast with the wavelength. The mean index rises by 0.4390 from 656 to 486 nm, for an Abbe number of 5.7, which doesn't count, since the crystal absorbs at or near those wavelengths.", "Sunlight (AM1.5G) offers 29.6 mA/cm² above the band gap of 1.48 eV, of which a film 500 nm thick on a mirror, with no reflection at its front, absorbs 14.1. With only the radiative loss of a perfect absorber with that gap, a film's efficiency would be 15.1%.", "Spin–orbit coupling, which is left out, narrows the band gap by an estimated 0.30 eV, and may move the onsets by as much. The absorption at 589 nm could then be much stronger. A solar cell's efficiency could be far from this one.", "The remaining notes are on the crystal's structure and ground state.", "The ground state's band edges weren't searched for again with spin–orbit coupling, so its gap with that may be too wide."]}, "run_times": {"this_property": ["Our DFT code, HSE06 single point with band energies (16 atoms, 50 k-points, bands at 2 k-points): 4.3 min on 16 vCPUs (Intel Xeon).", "Our DFT code, r²SCAN+rVV10 single point with independent-particle optics (16 atoms, 50 k-points, 206 bands, k·p interpolation between the k-points): 79 s on 4 vCPUs (AMD EPYC).", "Our DFT code, r²SCAN+rVV10 single point with independent-particle optics (16 atoms, 50 k-points, 1 k-point for the optics, 46 empty bands): 30 s on 4 vCPUs (AMD EPYC).", "Together these used 76 vCPU-minutes."]}}